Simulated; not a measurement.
{"formula": "V4O7F5", "space_group": "P1", "property": "orbital make-up of the electronic states", "method": {"name": "r²SCAN+U (U = 1 eV on V), with Löwdin's projections of the states", "program": "our DFT code", "known_error": "In our tests on eleven compounds of Cr to Ni, VASP's U, which acts on other orbitals than our DFT code's, gave the d states 1 to 9 points more of the valence edge, in one made the lowest empty state another band's, and moved the d states' centre up by up to 0.4 eV and the anion's p down by up to 0.6 in the five where those were compared, while another choice of orbitals often changes a share by 10 to 60% of itself."}, "notes": ["Our DFT code projects the states on free atoms' orbitals, made orthogonal by Löwdin's method, and our own script averages over energy, so counts and shares are approximate.", "A shell's centre is the mean energy of the middle 80% of its filled states, over all its element's atoms, and its marks are the means around their 10% and 90% points. Its count includes its share of the bonds, so a formally empty shell has one too.", "What a shell has below the lowest energy that is counted, as in the 2s bands of N, O and F, is left out, so its count can be short.", "Energies are from the valence-band top, and states are counted down to −12 eV. A shell may have gaps between its marks, so its centre is a mean and needn't be a level. Weight in a distant band can pull a mark far out, and the centre too.", "The U lowers the filled states of the shell that it acts on and raises the empty ones, so these figures depend on its size.", "The shares of the highest filled and the lowest empty state are means over any states that are degenerate with them. Those within 0.3 eV can differ, since a flatter band nearby can outweigh that state.", "The rest of the states lies in shells that aren't named, such as most elements' outer s, or in no orbital, as between the atoms. Most metals' empty p shells aren't projected on, so their neighbours' counts and shares take in part of that weight.", "The remaining notes are on the crystal's structure and ground state.", "r²SCAN+U can choose the wrong magnetic order, or give one to a crystal that really has none.", "A U can give moments to a compound with one d electron that really has none, as it does the metal SrVO₃, and VO₂, whose ions really pair."], "caution": "The crystal's structure or ground state is in some doubt; see the notes after the results.", "structure": {"cell": {"a": 5.102, "b": 5.255, "c": 7.308, "alpha": 88.13, "beta": 89.84, "gamma": 89.44}, "sites": [["V", "1a", 0, 0, 0], ["V", "1a", 0.0431, 0.0632, 0.4907], ["V", "1a", 0.4906, 0.5094, 0.0579], ["V", "1a", 0.5643, 0.5344, 0.5609], ["O", "1a", 0.1273, 0.0307, 0.2793], ["O", "1a", 0.2579, 0.3226, 0.994], ["O", "1a", 0.4509, 0.5288, 0.278], ["O", "1a", 0.6231, 0.5319, 0.7777], ["O", "1a", 0.8256, 0.7551, 0.0652], ["O", "1a", 0.8435, 0.318, 0.4827], ["O", "1a", 0.9547, 0.0282, 0.781], ["F", "1a", 0.2466, 0.7461, 0.5709], ["F", "1a", 0.3318, 0.8268, 0.983], ["F", "1a", 0.342, 0.229, 0.576], ["F", "1a", 0.7543, 0.8327, 0.48], ["F", "1a", 0.7565, 0.2516, 0.0781]], "relaxed_in": "r²SCAN+U (U = 1 eV on V)", "starting_structure": "a calculated one from the Materials Project"}, "values": {"filled_shells": {"V 3d": {"electrons_per_atom": 2.8, "centre_eV": -4.25, "lower_mark_eV": -6.3, "upper_mark_eV": -1.5}, "O 2p": {"electrons_per_atom": 4.6, "centre_eV": -3.27, "lower_mark_eV": -5.5, "upper_mark_eV": -1.5}, "F 2p": {"electrons_per_atom": 5.6, "centre_eV": -4.96, "lower_mark_eV": -6.7, "upper_mark_eV": -2.8}}, "shares_within_0.3_eV_of_the_valence_band_top_percent": {"V 3d": 81, "F 2p": 12, "O 2p": 5, "the rest": 1}, "shares_within_0.3_eV_of_the_conduction_band_bottom_percent": {"V 3d": 79, "O 2p": 16, "F 2p": 3, "the rest": 2}, "shares_of_the_highest_filled_state_percent": {"V 3d": 79, "F 2p": 14, "O 2p": 6, "the rest": 1}, "shares_of_the_lowest_empty_state_percent": {"V 3d": 82, "O 2p": 14, "F 2p": 2, "the rest": 2}}, "ground_state": {"method": "r²SCAN+U", "program": "our DFT code", "energy_above_hull_meV_per_atom": 40, "magnetic_order": "antiferromagnetic"}, "notes_on_the_results": {"notes": ["The remaining notes are on the crystal's structure and ground state.", "Another structure of this formula, one from the Materials Project in space group P1 too but with its atoms arranged differently, lies 29 meV per atom below the crystal.", "The electrons with a U may settle in several states, and this is the lowest that a search found in this cell."]}, "run_times": {"this_property": ["Our DFT code, r²SCAN+U single point with density of states (32 atoms, 4×4×4 k-mesh, 8×8×8 k-mesh for the density of states, spin-polarised): 14 min on 16 vCPUs (Intel Xeon)."]}}